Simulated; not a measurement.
{"series": "B atoms through sheets with two chalcogen vacancies, one in each face and as close as they can be", "what_changes": "the sheet", "about": "These values are gathered from the members' own records, and the series may have further members that aren't given here. A pair of members is compared in the methods that have both. The methods disagree on it if two put it in opposite orders, each by more than any stated margin, and it's otherwise too close to tell if one is within that margin. Signs are counted likewise. A percentage is null where the mean size is within the margin. Agreement between methods doesn't show that they're right.", "quantities": [{"quantity": "the barrier for one neutral atom to pass through, from where it lands on the upper face (0 where it falls into the opening; a low one can hide a deep trap, as it leaves out the energy to get away), in eV", "methods_and_checks": ["Plane-wave PAW DFT in VASP 6.6.1, on a neutral, free-standing sheet. r²SCAN+rVV10 (in TaS₂ and NbS₂, rev-vdW-DF2) relaxed the minima and paths, which the learned potential PET-MAD-S 1.6 proposed, and the other functionals are single points at its structures. Energies are static, with no zero-point terms. This kind missed its only measured barrier: r²SCAN+rVV10 gives 4.2 eV for H through flat graphene, four times the 1.0 eV that one lab infers for it (Sun et al., arXiv:1912.09220), perhaps of another process. H's binding to graphene is within 3% of a value inferred from its lifetime on graphite, and Si's bond in graphene's vacancy within 4% of its imaged length. Six of seven observed sites or moments are right. The exception is H on h-BN, which is seen on B in a thin film, and here rests unbonded. Nothing is checked for the chalcogenides, or for a barrier at a defect. The search can miss a lower path or minimum. Two random cases that were searched again, harder and from another seed, gave the same within 1 meV, which is too few to say how often. The cell's size is still untested for atoms. The other functionals are at the main one's lattice constant, so part of their spread is strain. In graphene and h-BN, RPBE gains about 0.8 eV for each Å by which the sheet's bonds lengthen in all, which can be most of a low barrier, and rev-vdW-DF2 a third of that. "], "members": [{"member": "monolayer 1H-MoS₂", "note": "In r²SCAN+rVV10 the top lies 4.9 eV under the free atom, so the barrier and any rate are only those of moving between two bound sites, and not of getting free. In r²SCAN+rVV10 the opening holds the atom 2.7 eV more tightly than the perfect sheet's face does, so getting away costs more than passing.", "r²SCAN+rVV10": 0.65, "HSE06+D3(BJ)": 0.63, "rev-vdW-DF2": 0.69, "RPBE+D3(0)": 0.7}, {"member": "monolayer 1H-WSe₂", "note": "In r²SCAN+rVV10 the top lies 5.3 eV under the free atom, so the barrier and any rate are only those of moving between two bound sites, and not of getting free. In r²SCAN+rVV10 the opening holds the atom 3.7 eV more tightly than the perfect sheet's face does, so getting away costs more than passing.", "r²SCAN+rVV10": 0.45, "HSE06+D3(BJ)": 0.49, "rev-vdW-DF2": 0.51, "RPBE+D3(0)": 0.54}, {"member": "monolayer 1H-WS₂", "note": "In r²SCAN+rVV10 the top lies 4.7 eV under the free atom, so the barrier and any rate are only those of moving between two bound sites, and not of getting free. In r²SCAN+rVV10 the opening holds the atom 3.4 eV more tightly than the perfect sheet's face does, so getting away costs more than passing.", "r²SCAN+rVV10": 0.74, "HSE06+D3(BJ)": 0.77, "rev-vdW-DF2": 0.8, "RPBE+D3(0)": 0.82}], "agreement": {"margin": 0.1, "all methods": {"on_each_member's_sign": {"agree": 3, "disagree": 0}, "on_each_pair's_order": {"agree": 2, "disagree": 0, "too_close_to_tell": 1}}, "HSE06+D3(BJ) against r²SCAN+rVV10": {"on_each_member's_sign": {"agree": 3, "disagree": 0}, "on_each_pair's_order": {"agree": 2, "disagree": 0, "too_close_to_tell": 1}, "mean_difference": 0.0167, "mean_absolute_difference_as_percent_of_the_mean_size": 4.9, "mean_absolute_difference_in_changes_between_members_as_percent_of_their_mean_size": 20.7}, "rev-vdW-DF2 against r²SCAN+rVV10": {"on_each_member's_sign": {"agree": 3, "disagree": 0}, "on_each_pair's_order": {"agree": 2, "disagree": 0, "too_close_to_tell": 1}, "mean_difference": 0.0533, "mean_absolute_difference_as_percent_of_the_mean_size": 8.7, "mean_absolute_difference_in_changes_between_members_as_percent_of_their_mean_size": 6.9}, "RPBE+D3(0) against r²SCAN+rVV10": {"on_each_member's_sign": {"agree": 3, "disagree": 0}, "on_each_pair's_order": {"agree": 2, "disagree": 0, "too_close_to_tell": 1}, "mean_difference": 0.0733, "mean_absolute_difference_as_percent_of_the_mean_size": 12.0, "mean_absolute_difference_in_changes_between_members_as_percent_of_their_mean_size": 13.8}}}, {"quantity": "the atom's binding energy in the deepest minimum that was found at the opening with the sheet's atoms in their places, from the free atom (positive where it binds), in eV", "methods_and_checks": ["Plane-wave PAW DFT in VASP 6.6.1, on a neutral, free-standing sheet. r²SCAN+rVV10 (in TaS₂ and NbS₂, rev-vdW-DF2) relaxed the minima and paths, which the learned potential PET-MAD-S 1.6 proposed, and the other functionals are single points at its structures. Energies are static, with no zero-point terms. This kind missed its only measured barrier: r²SCAN+rVV10 gives 4.2 eV for H through flat graphene, four times the 1.0 eV that one lab infers for it (Sun et al., arXiv:1912.09220), perhaps of another process. H's binding to graphene is within 3% of a value inferred from its lifetime on graphite, and Si's bond in graphene's vacancy within 4% of its imaged length. Six of seven observed sites or moments are right. The exception is H on h-BN, which is seen on B in a thin film, and here rests unbonded. Nothing is checked for the chalcogenides, or for a barrier at a defect. The search can miss a lower path or minimum. Two random cases that were searched again, harder and from another seed, gave the same within 1 meV, which is too few to say how often. The cell's size is still untested for atoms. The other functionals are at the main one's lattice constant, so part of their spread is strain. In graphene and h-BN, RPBE gains about 0.8 eV for each Å by which the sheet's bonds lengthen in all, which can be most of a low barrier, and rev-vdW-DF2 a third of that. "], "members": [{"member": "monolayer 1H-MoS₂", "r²SCAN+rVV10": 5.54, "HSE06+D3(BJ)": 5.93, "rev-vdW-DF2": 5.38, "RPBE+D3(0)": 5.23}, {"member": "monolayer 1H-WSe₂", "r²SCAN+rVV10": 5.73, "HSE06+D3(BJ)": 6.01, "rev-vdW-DF2": 5.51, "RPBE+D3(0)": 5.34}, {"member": "monolayer 1H-WS₂", "r²SCAN+rVV10": 5.42, "HSE06+D3(BJ)": 5.72, "rev-vdW-DF2": 5.24, "RPBE+D3(0)": 5.11}], "agreement": {"margin": 0.1, "all methods": {"on_each_member's_sign": {"agree": 3, "disagree": 0}, "on_each_pair's_order": {"agree": 2, "disagree": 0, "too_close_to_tell": 1}}, "HSE06+D3(BJ) against r²SCAN+rVV10": {"on_each_member's_sign": {"agree": 3, "disagree": 0}, "on_each_pair's_order": {"agree": 2, "disagree": 0, "too_close_to_tell": 1}, "mean_difference": 0.323, "mean_absolute_difference_as_percent_of_the_mean_size": 5.8, "mean_absolute_difference_in_changes_between_members_as_percent_of_their_mean_size": 35.5}, "rev-vdW-DF2 against r²SCAN+rVV10": {"on_each_member's_sign": {"agree": 3, "disagree": 0}, "on_each_pair's_order": {"agree": 3, "disagree": 0}, "mean_difference": -0.187, "mean_absolute_difference_as_percent_of_the_mean_size": 3.4, "mean_absolute_difference_in_changes_between_members_as_percent_of_their_mean_size": 19.4}, "RPBE+D3(0) against r²SCAN+rVV10": {"on_each_member's_sign": {"agree": 3, "disagree": 0}, "on_each_pair's_order": {"agree": 3, "disagree": 0}, "mean_difference": -0.337, "mean_absolute_difference_as_percent_of_the_mean_size": 6.1, "mean_absolute_difference_in_changes_between_members_as_percent_of_their_mean_size": 25.8}}}]}